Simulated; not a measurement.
{"formula": "Ba4PtTi2O10", "space_group": "Cmce", "property": "point defect", "of": {"defect": "Pt on Ba's site", "site": ["Ba", "8f", 0, 0.2346, 0.1049]}, "method": {"name": "r²SCAN supercell at one k-point, searched from several starting structures in PBEsol, relaxed in VASP, given its energies by single points in our DFT code, corrected for its size, and set against HSE06's band edges", "program": "VASP 6.6.1 for the supercells' structures, with our DFT code for their energies, our DFT code for the band edges and the permittivity, our DFT code for the search for higher spins, and pydefect 0.10.1 for the correction", "known_error": "This sort of defect wasn't checked systematically, but donors' levels deeper than 0.1 eV were 0.4 eV from measured ones on average, and anion vacancies' 0.6 eV; formation energies were 0.5 eV off for Schottky and Frenkel pairs, nearly all in halides, and a like calculation of neutral oxygen vacancies was 0.8 eV off. All those tests but the oxygen vacancies' had VASP's energies for the supercells, and not our DFT code's. For those energies the cells weren't relaxed again in our DFT code, which would usually change the energies only slightly. A capture's relaxation and emission peak are more sensitive to that."}, "notes": ["Where Pt has a partly filled d or f shell, its levels are less sure, since r²SCAN misplaces such a shell.", "The remaining notes are on the crystal's structure and ground state.", "In our tests on compounds of Rh, Ir, Pd, Pt or Au with oxygen or a halogen, the gap in r²SCAN was typically 30 to 50% narrower than HSE06's, which may itself be too wide.", "With spin–orbit coupling a gap in r²SCAN is usually too narrow, so it needn't be nearer the real one than the gap without."], "caution": "The crystal's structure or ground state is in some doubt; see the notes after the results.", "structure": {"cell": {"a": 5.786, "b": 13.403, "c": 13.134}, "sites": [["Ba", "8f", 0, 0.0306, 0.3593], ["Ba", "8f", 0, 0.2346, 0.1049], ["Pt", "4a", 0, 0, 0], ["Ti", "8f", 0, 0.1368, 0.8444], ["O", "8e", 0.25, 0.3767, 0.25], ["O", "8f", 0, 0.0352, 0.151], ["O", "8f", 0, 0.2302, 0.351], ["O", "16g", 0.2251, 0.1095, 0.9615]], "relaxed_in": "r²SCAN", "starting_structure": "a calculated one from the Materials Project"}, "values": {"host_band_gap_eV": 3.71, "stable_charges": null, "transition_levels": [{"charges": "+2/+1", "above_valence_band_eV": null, "below_conduction_band_eV": null}, {"charges": "+1/0", "above_valence_band_eV": 1.13, "below_conduction_band_eV": 2.57}, {"charges": "0/-2", "above_valence_band_eV": 2.16, "below_conduction_band_eV": 1.55}], "formation_energy_with_fermi_level_at_valence_band_top_eV": {"+2": null, "+1": 1.6, "0": 2.73, "-1": 5.16, "-2": 7.05}, "formation_energy_with_fermi_level_in_mid_gap_eV": 2.73, "growth_for_these_energies": {"favours_the_defect": "most", "chemical_potentials_from_elements_at_0_K_eV": {"Pt": 0.0, "Ba": -5.13}, "in_equilibrium_with": ["elemental Pt", "solid Ba₆PtTi₅O₁₈ from the Materials Project", "solid BaPt₂O₄ from our own calculations"]}, "opposite_growth": {"chemical_potentials_from_elements_at_0_K_eV": {"Pt": -1.01, "Ba": -4.61}, "in_equilibrium_with": ["O₂ gas at 1000 K and 1 bar", "solid Ba₂TiO₄ from the Materials Project", "solid Ba₄PtO₆ from the Materials Project"], "adds_to_formation_energy_eV": 1.54}, "unpaired_electrons": {"+2": null, "+1": 1, "0": 0, "-2": 0}, "capture_of_a_carrier": {"charge_before": -2, "captures": "hole", "zero_phonon_line_eV": 1.89, "relaxation_energy_eV": null, "mean_phonon_energy_meV": null, "huang_rhys_factor": null, "classical_barrier_to_nonradiative_capture_eV": null, "emission_peak_if_radiative_eV": null, "emission_width_at_300_K_eV": null}}, "ground_state": {"method": "r²SCAN", "program": "our DFT code", "energy_above_hull_meV_per_atom": 0, "magnetic_order": "none"}, "notes_on_the_results": {"notes": ["Charges from +4 to −2 were calculated, in a supercell of 102 atoms whose images lie 11.0 Å apart. There, at one mean-value k-point, away from Γ, VASP relaxed 29 defect structures with PBEsol, and then, with r²SCAN, the best at each charge that the defect held. A relaxation stops, often at its first step in the second functional, once it is predicted to gain under 4 meV more in the first or 8 meV in the second, and that gain is counted. One that runs out of steps may have up to 50 meV left. The size correction (after Kumagai and Oba) uses a static permittivity of 17 to 35 by axis. Of two sites it is on the one that is lowest at a charge of +2, by 0.66 eV in PBEsol. Its other charges were started only there, and on another site its levels may differ.", "Aligned by the mean electrostatic potential, HSE06's valence-band top lies 0.85 eV below r²SCAN's, and its conduction-band bottom 0.46 eV above r²SCAN's, whose gap is 2.40 eV with the supercell's settings. These values leave out spin–orbit coupling, which narrows the ground state's gap by 0.11 eV. Unless it is said below, a deep level stays put while those edges move, so its depth changes by that edge's shift.", "The formation energies and levels are from single points in our DFT code with r²SCAN, at the same k-point, on the structures that VASP relaxed: the perfect cell's and the defect's at charges of +4, +3, +2, +1, 0, −1 and −2. The elements' energies are our DFT code's too, as the chemical potentials are. The structures, the spins, the orbitals that decide which states count and the relaxation that follows a capture are VASP's. So are r²SCAN's own gap and band edges above, and the energy by which the perfect crystal traps a carrier, which therefore compares only roughly with the energies here.", "The level (0/−2) takes more than one electron at once (negative U), and there the charge −1 lies 0.27 eV higher.", "At a charge of +2, it has 4 O at 1.97 to 2.07 Å, where Ba had 10 O at 2.74 to 3.23 Å (of which 6 O are now 3.33 to 4.06 Å away), and lies 1.5 Å off the site. At a charge of +1, with one unpaired electron and 51% of the atoms' spin on one Pt, it has 4 O at 1.99 to 2.07 Å, where Ba had 10 O at 2.74 to 3.23 Å (of which 6 O are now 3.34 to 4.05 Å away), and lies 1.5 Å off the site. At a charge of 0, it has 4 O at 2.07 to 2.12 Å, where Ba had 10 O at 2.74 to 3.23 Å (of which 6 O are now 3.38 to 4.10 Å away), and lies 1.6 Å off the site. At a charge of −2, it has 2 O at 2.02 to 2.08 Å, where Ba had 10 O at 2.74 to 3.23 Å (of which 8 O are now 3.33 to 4.28 Å away), and lies 1.8 Å off the site.", "Where a closed shell's last filled and first empty orbitals lay close in energy and were at least partly localised, our DFT code relaxed it in r²SCAN both without spin and as a triplet. For the charge of +2, where they lay 0.05 eV apart, the triplet puts a hole into the valence band, and so isn't counted as a state of the defect; its total energy is 0.15 eV lower than the closed shell's. With the true, wider gap the defect might hold such a triplet, so the spin at +2 is unsure in r²SCAN. No state with opposed spins and no net moment was sought.", "At a charge of −2 the defect can capture a hole from the valence-band top, which frees 1.89 eV. The energy that the atoms then give to phonons is uncertain, since before they move the captured carrier may lie partly in a band, so it isn't given, and nor is what follows from it. Any error in HSE06's gap passes into these energies. This capture is at the level (−1/−2), 1.89 eV above the valence-band top and 1.82 eV below the conduction-band bottom. That isn't among the levels above, since the state at a charge of −1 seems to miss being stable by 0.27 eV (which isn't settled) where it comes nearest. In that state, with one unpaired electron and 61% of the atoms' spin on one Pt, it has 2 O at 1.91 to 2.00 Å, where Ba had 10 O at 2.74 to 3.23 Å (of which 8 O are now 3.36 to 4.26 Å away), and lies 1.8 Å off the site. Transitions within Pt's own d or f shells weren't calculated. The hole is taken from its band's edge, though by this method it first traps itself in this crystal, by 0.55 eV, which would lower the zero-phonon line by as much.", "This method gives each carrier all of its band edge's move from r²SCAN to HSE06, or none of it, though a carrier may really take a part. Carriers that several atoms near the defect share are given none, which may leave the calculated state too low at a charge of +4, +3, +2, +1 and −1. Carriers in a wide orbital are given all of it, which raises the calculated state by 1.7 eV at a charge of +4, and may be too much. So the energy at a charge of +4, +3 or +2 turns on that, and isn't settled. That leaves the list of stable charges and the level (+2/+1) unsettled.", "These numbers aren't settled, and are only for information. The charges that came out stable are +2, +1, 0 and −2. With the Fermi level at the valence-band top, the formation energy came out at 4.23 eV at a charge of +4, 2.99 eV at +3 and 1.09 eV at +2. Counted from the valence-band top, the runs put the level (+2/+1) at 0.51 eV.", "O₂ is taken as no richer than at 1000 K and 1 bar, and all else is at 0 K. With the Fermi level less than 0.18 eV below the conduction-band bottom its energy is below zero, so it would form until it had pushed the Fermi level back.", "By this method, the last hole at a charge of +2 is bound hardly more deeply, if at all, than one that traps itself in the perfect crystal, which gains 0.55 eV with its self-interaction avoided. So it may belong or pass to the host, and that charge may not be stable. Each charge's spin was chosen at a k-point that splits degenerate levels, and in PBEsol unless another came close there or a triplet was run as above, so a higher one may be the true one. Only the nearest neighbours are listed, so longer bonds may be left out. In such a compound of Pt and Ti, HSE06's gap may be too wide as well as too narrow, and the levels' depths err with it. The edges' error also passes into the formation energies of charged states, and of those with a shallow or localised carrier.", "The remaining notes are on the crystal's structure and ground state.", "The ground state's band edges weren't searched for again with spin–orbit coupling, so its gap with that may be too wide."]}, "run_times": {"this_property": ["Our DFT code, HSE06 single point with band energies (34 atoms, 24 k-points, bands at 1 k-point): 3.3 min on 32 vCPUs (AMD EPYC).", "Our DFT code, r²SCAN single point with band energies (34 atoms, 75 k-points, bands at 4 k-points): 15 s on 16 vCPUs (AMD EPYC).", "Our DFT code, r²SCAN DFPT Γ-point phonons, permittivity and Born charges with their ground state (34 atoms, 30 k-points, further k-points of its own for the field's response): 3.3 min on 16 vCPUs (AMD EPYC).", "pydefect, finite-size charge corrections, 33 runs: 2 to 4 s each on 4 vCPUs, summing to 90 s.", "Our DFT code, r²SCAN relaxation of a supercell's atoms, to compare its spins, 2 runs (102 atoms, 1 k-point): 8.0 min (4 steps) and 34 min (spin-polarised, 5 steps) on 4 vCPUs (Intel Xeon).", "Our DFT code, r²SCAN single point, 8 runs (102 atoms, 1 k-point): from 61 s to 2.4 min (spin-polarised, charged cell) on 4 vCPUs (Intel Xeon), summing to 13 min.", "Its runs, timed or not, include those on the perfect crystal, and any on an element, but not those behind its hull of competing phases."]}}